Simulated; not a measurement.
{"formula": "Na2CdSiS4", "space_group": "I-4", "property": "Bader charges", "method": {"name": "r²SCAN, with Bader's analysis of the density", "program": "our DFT code", "known_error": "In our tests on over 100 crystals, our DFT code's and VASP's mean charges of an element differed by 0.01 e in the median, and by about 0.3 e at most, in perchlorates, where our DFT code's match a calculation with all the electrons."}, "notes": ["A Bader charge is not an oxidation state: in a salt it's usually smaller, and in an alloy it also counts how the atoms share the space.", "Our own script averages the atoms' charges, and gives any maximum of the density on a bond between two like atoms of a non-metal or metalloid to those atoms.", "The remaining notes are on the crystal's structure and ground state.", "The gap in r²SCAN is typically 20 to 30% too narrow, by our tests."], "structure": {"cell": {"a": 6.317, "c": 9.669}, "sites": [["Na", "2a", 0, 0, 0], ["Na", "2c", 0, 0.5, 0.25], ["Cd", "2b", 0, 0, 0.5], ["Si", "2d", 0, 0.5, 0.75], ["S", "8g", 0.192, 0.2867, 0.6339]], "relaxed_in": "r²SCAN", "starting_structure": "a calculated one, made by putting other elements into a structure from the Materials Project or the Crystallography Open Database and relaxing it with the learned potential PET-OMat"}, "values": {"mean_charges_e": {"Na": 0.87, "Cd": 0.93, "Si": 2.71, "S": -1.34}, "mean_basin_volumes_Å3": {"Na": 10.6, "Cd": 20.6, "Si": 5.8, "S": 36.3}}, "ground_state": {"method": "r²SCAN", "program": "our DFT code", "energy_above_hull_meV_per_atom": 20, "magnetic_order": "none"}, "notes_on_the_results": {"notes": ["The remaining notes are on the crystal's structure and ground state.", "The crystal's relaxation began in space group C2 with 8 atoms in the primitive cell, and ended within 0.03 Å of the higher symmetry of space group I-4."]}, "run_times": {"this_property": ["Our DFT code, r²SCAN single point with Bader charges (8 atoms, 192 k-points): 28 s on 4 vCPUs (Intel Xeon)."]}}